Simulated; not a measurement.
{"formula": "CuMnVO4", "space_group": "Cmcm", "property": "surface energy and band edges", "of": {"face": "(0 1 0)", "termination": "half a plane of O, with Cu at 0.64 Å, V at 0.99 Å, 2 O at 2.03 Å, 2 Mn at 2.21 Å, 2 O at 2.39 Å, V at 3.42 Å, Cu at 3.78 Å and 4 O at 4.39 Å beneath it as cut"}, "method": {"name": "r²SCAN+U (U = 1.7 eV on Mn and 1 eV on V) on a slab, with HSE06 for the band edges that are marked so", "program": "dft", "known_error": "Magnets with a gap are untested, and on ten faces of other crystals ionisation energies were on average 0.8 eV too low in r²SCAN and 0.4 eV off in HSE06, and up to 1.7 and 1.1 too low. No slab in those tests had a U."}, "notes": ["The slab was started in the crystal's magnetic order, and no other was tried at the face.", "The moments are sizes, for each element's outermost atoms, however deep those lie. Each is within a sphere whose radius is about 0.4 of its atom's shortest bond, so a change in that bond at the face changes the value by that alone.", "The cut leaves half of one plane on each side, and a face that ends in a whole plane can have very different values.", "The cut breaks 10.8 Mn–O (2.16 Å) bonds per nm², for the two new faces together.", "With a U, the d or f electrons at a face may have several states, and no other was sought.", "The slab is bare and stoichiometric. A learned potential (PET-OMat) chose its cut and starting positions, from which r²SCAN+U relaxed it, with its middle held. A reconstruction may have been missed.", "The remaining notes are on the crystal's structure and ground state.", "r²SCAN binds monovalent Cu in oxides too weakly against divalent Cu and the metal, by about 0.1 eV for each Cu atom in our test against measurement. So it makes Cu₂O unstable against CuO and Cu, though the real one is stable.", "In our tests on oxides of divalent Mn or Ni, the gap in r²SCAN with a U was mostly too narrow, by up to 1.8 eV.", "r²SCAN+U can choose the wrong magnetic order, or give one to a crystal that really has none."], "values": {"surface_energy_J_per_m2": 0.51, "ionisation_energy_eV": 5.66, "electron_affinity_eV": 4.41, "ionisation_energy_hse06_eV": 6.5, "electron_affinity_hse06_eV": 4.09, "gap_at_face_eV": 1.25, "tensile_surface_stress_averaged_over_directions_N_per_m": 1.9, "outer_atoms_move_out_from_slab_middle_A": {"O": 0.01}, "moment_within_spheres_of_topmost_atoms_μB": {"Mn": 4.16}, "their_moment_within_spheres_in_the_crystal_μB": {"Mn": 4.21}}, "structure": {"cell": {"a": 5.823, "b": 8.725, "c": 6.372}, "sites": [["Cu", "4c", 0, 0.3203, 0.25], ["Mn", "4a", 0, 0, 0], ["V", "4c", 0, 0.6394, 0.25], ["O", "8f", 0, 0.247, 0.5316], ["O", "8g", 0.2447, 0.5204, 0.25]], "relaxed_in": "r²SCAN+U (U = 1.7 eV on Mn and 1 eV on V)", "starting_structure": "a measured one from the Crystallography Open Database", "slab": {"atoms": 84, "thickness_A": 26.2, "surface_cell": {"a": 5.82, "b": 6.37, "gamma": 90.0}}}, "ground_state": {"method": "r²SCAN+U", "program": "dft", "energy_above_hull_meV_per_atom": 25, "magnetic_order": "antiferromagnetic"}, "run_times": {"this_property": ["The learned potential PET-OMat, first guess at the structure, which DFT may not use (28 atoms): 10 s on 4 vCPUs (AMD EPYC).", "The learned potential PET-OMat, screening and relaxations of candidate slabs, 4 runs: from 3.4 min (at most 96 atoms, 1 face) to 15 min (at most 197 atoms, 5 faces) on 16 vCPUs (AMD EPYC), summing to 36 min.", "r²SCAN+U relaxation in a fixed cell, 6 runs (spin-polarised, cell with vacuum): from 46 s (56 atoms, 6 k-points, 6 steps) to 4.9 min (140 atoms, 4 k-points, 7 steps) on 16 vCPUs (AMD EPYC), summing to 11 min.", "r²SCAN+U single point, 11 runs (spin-polarised): from 12 s (28 atoms, 60 k-points) to 2.9 min (140 atoms, 6 k-points, cell with vacuum) on 16 vCPUs (AMD EPYC), summing to 11 min.", "r²SCAN+U single point (28 atoms, 42 k-points, spin-polarised): 48 s on 4 vCPUs (AMD EPYC).", "r²SCAN+U single point with band energies, 3 runs (spin-polarised, cell with vacuum): from 2.0 min (84 atoms, 12 k-points, bands at 16 k-points) to 9.5 min (140 atoms, 6 k-points, bands at 17 k-points) on 16 vCPUs, summing to 16 min.", "r²SCAN+U single point with band energies (28 atoms, 24 k-points, bands at 1 k-point, spin-polarised): 23 s on 4 vCPUs (AMD EPYC).", "HSE06 single point with band energies (28 atoms, 24 k-points, bands at 3 k-points, spin-polarised): 82 s on 16 vCPUs (AMD EPYC).", "HSE06 single point, 3 runs (spin-polarised, cell with vacuum): from 2.9 min (56 atoms, 6 k-points) to 6.0 min (84 atoms, 4 k-points) on 16 vCPUs (AMD EPYC), summing to 12 min.", "Together these used 23 vCPU-hours.", "These runs were for 3 cuts of its faces together."]}}